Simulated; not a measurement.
{"formula": "TaN", "space_group": "Fm-3m", "property": "relaxed structure and ground state", "method": {"name": "r²SCANh", "program": "dft", "in_general": "The crystal is relaxed with density functional theory in a plane-wave PAW code, using r²SCANh, a hybrid of r²SCAN with a tenth of exact exchange, with spin. DFT starts from a learned potential's guess (PET-MAD or PET-OMat) where that lies near the starting structure, and from the starting structure too where the guess goes far. A few collinear magnetic orders are tried wherever a moment survives, and the relaxation keeps the starting symmetry unless such an order lowers it. All this is at 0 K, for perfectly ordered crystals, without zero-point energy, spin–orbit coupling, a Hubbard U or long-range dispersion forces. Here r²SCAN relaxes each crystal first and searches its magnetic orders. r²SCANh then relaxes it again on a coarser k-mesh, and its energy is corrected to the usual mesh by the change that r²SCAN shows between the two. That leaves an error of about 2 meV per atom in an insulator, and up to 20 in a metal. Where both functionals give a crystal no moments and a gap of over 0.15 eV, and r²SCAN shows that the coarser mesh displaces its structure, that is corrected in the same way."}, "notes": ["r²SCANh began from r²SCAN's result, and ran on a coarser k-mesh. Its energy is corrected to the usual mesh by the change that r²SCAN shows between the two, which in a metal leaves it uncertain by 5 to 20 meV per atom."], "structure": {"cell": {"a": 4.386}, "sites": [["Ta", "4a", 0, 0, 0], ["N", "4b", 0.5, 0.5, 0.5]], "relaxed_in": "r²SCANh", "starting_structure": "a calculated one from the Materials Project", "before_relaxation": {"space_group": "Fm-3m", "cell": {"a": 4.423}, "sites": [["Ta", "4a", 0, 0, 0], ["N", "4b", 0.5, 0.5, 0.5]]}}, "values": {"volume_Å3_per_atom": 10.55, "density_g_per_cm3": 15.35, "formation_energy_eV_per_atom": -0.954, "band_gap_eV": 0.0, "magnetic_order": "none"}, "notes_on_the_results": {"notes": ["Relaxed TaN: space group Fm-3m, 2 atoms in the primitive cell, 10.55 Å³ per atom, 15.35 g/cm³", "Neighbours: Ta has 6 N at 2.19 Å and 12 Ta at 3.10 Å [TaN₆ octahedron]. N has 6 Ta at 2.19 Å.", "Formation energy: −0.954 eV per atom, from bcc Ta (space group Im-3m) and N₂ molecules.", "Magnetism: no moments. No lower state with moments came from a search in r²SCAN, or from a start with high spins in r²SCANh. r²SCANh wasn't started with opposed spins, with which it often opens a gap in a salt whose d levels are partly filled. So such a state may lie lower.", "r²SCAN had relaxed the crystal to 10.62 Å³ per atom.", "Band gap (r²SCANh): none, so it is a metal."]}, "run_times": {"this_calculation": ["r²SCAN single point, 6 runs (2 atoms): from 2 s (432 k-points, spin-polarised) to 6 s (14×14×14 k-mesh, spin-polarised, light settings) on 4 vCPUs, summing to 20 s.", "r²SCAN relaxation, 2 runs (2 atoms, 4 steps): 5 s (16×16×16 k-mesh) and 22 s (21×21×21 k-mesh) on 4 vCPUs.", "r²SCAN+U single point, 12 runs: from 2 s (2 atoms, 432 k-points, spin-polarised) to 13 s (4 atoms, 1,372 k-points, spin-polarised, light settings) on 4 vCPUs (AMD EPYC), summing to 63 s.", "r²SCAN+U search for the lowest filling of the orbitals (2 atoms, 5×5×5 k-mesh, spin-polarised, light settings): 4 s on 4 vCPUs (AMD EPYC).", "r²SCANh single point, 4 runs (2 atoms, 2,000 k-points): from 12 s to 54 s (spin-polarised) on 16 vCPUs, summing to 1.7 min.", "PBEsol+U single point (2 atoms, 5×5×5 k-mesh, spin-polarised): 1 s on 4 vCPUs (Intel Xeon).", "r²SCANh relaxation (2 atoms, 2,000 k-points, 4 steps): 44 s on 16 vCPUs (AMD EPYC).", "Together these used 47 vCPU-minutes."]}}